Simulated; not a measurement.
{"title": "Ligand's removal by a reducing agent's fragment, on bare W(110): first SiH₃Cl dissociates at its bond to Cl; and in this step the two parts join again and leave", "sort": "ligand's removal by a reducing agent's fragment", "process": "Steps of this sort occur in the reducing step of a metal's deposition. These molecules and this surface are one of many combinations that were calculated for comparison, and need not be a working process.", "equation": "Cl* + SiH₃* → SiH₃Cl", "notation": "A star marks what is bound to the surface.", "surface": "bare W(110), carrying the product of SiH₃Cl → SiH₃* + Cl*. Its Si atom is bonded to three W of the face's own", "molecules": ["SiH₃Cl, chlorosilane"], "series": [{"series": "on several surfaces: first SiH₃Cl dissociates at its bond to Cl; and in this step the two parts join again and leave", "what_changes": "the surface", "here": "bare W(110)"}, {"series": "on bare W(110): first a precursor of Si dissociates at its bond to Cl; and in this step the two parts join again and leave", "what_changes": "the rest of the precursor", "here": "SiH₃Cl"}], "method": {"slab": "The slab was cut from the bulk crystal, with 4 atomic layers. The lowest 2 are held at the bulk's places. The cell has r²SCAN+rVV10's own lattice constants. For this record DFT relaxed all but the 32 held atoms of the slab's 69 (W₆₄SiH₃Cl), in a periodic cell of 10.95 by 10.95 Å at 109° (1.13 nm²) that is 22.5 Å high.", "dft": "Plane-wave PAW DFT in our DFT code, with a cutoff of 510 eV (around which the plane waves fade out), a 3×3 mesh of k-points centred on Γ, Gaussian smearing of 0.2 eV and a dipole correction. Each gas is one molecule in a box, at the same cutoff. Structures were converged on r²SCAN+rVV10's own forces, to 0.03 eV/Å unless a doubt says otherwise, by our optimiser, in which a learned potential only chooses the next point. Each energy is then a single point with a search for lower electronic states, magnetic ones included. The values in rev-vdW-DF2 and RPBE are such single points on r²SCAN+rVV10's structures, and not those methods' own minima or saddles. RPBE has no dispersion term, so can put a state that dispersion binds, as it does a large adsorbed molecule, far too high.", "search": "Paths were searched with the potential PET-MAD (PET-MAD-S 1.6, learned from r²SCAN without spin), with D3(BJ) added. From 1 choice of reacting atoms it relaxed 240 poses with the bonds half made, tried to climb from 0 of them to saddles, and drove the bonds from 78 other starts, and found 8 paths, repeats included. A second learned potential made 64 further searches for saddles. One of the lowest paths was then tried in DFT. A path, or another reaction altogether, may exist.", "zero_point_terms": "They are harmonic, from the vibrations of 11 atoms at and around the reacting bonds, with all the others held. Each is for r²SCAN+rVV10's own states, and needn't suit a method whose value is between others.", "warnings": "The optimiser's points go through the program's interface for dynamics, which can warn of a trajectory's energy whenever the search jumps to an unrelated structure. A real change of electronic state at a given structure shows against its single point, and is then listed as a doubt."}, "known_errors": ["This sort of step hasn't been checked against measurements. Where 17 of our saddles' energies from the gas were set against experiments, mostly for small molecules on silicon and metals, r²SCAN+rVV10 was off by 0.38 eV on average (70% of their mean size), and too low in 16. On the same structures the error was 0.30 eV (55%) in rev-vdW-DF2, 0.28 eV (51%) in RPBE.", "In 97 random steps of this kind, searched with one potential, a second search with twice the tries found a path more than 0.1 eV lower, or one with no barrier, in 16, where barriers averaged 0.9 eV. Three slower ones hadn't ended, and neither search can find a mechanism that wasn't among its routes.", "On our structures, mostly of non-metals, VASP's single points repeated 133 of r²SCAN+rVV10's barriers to 0.008 eV on average (1% of their mean size), and 159 reaction energies to 0.012 eV (1%). A finer k-mesh moved such values by under 0.01 eV on average (under 1%), and by 0.17 eV at most.", "Energies are electronic ones, extrapolated to no smearing, with no zero-point, thermal or entropy terms and no spin–orbit coupling. They hold for this slab and coverage, and the slab's size wasn't varied for this case."], "reacting_bonds": {"where_the_product's_search_began": "from neighbouring sites", "bonds_to_form": ["Si65–Cl69"], "bonds_free_to_break_or_stay": ["Si65–W50", "Si65–W51", "Si65–W55", "Cl69–W52", "Cl69–W53", "Cl69–W56", "H66–W50", "H68–W51"]}, "outcome": "No path for this step was found, so the barrier is unknown. One search ended thus: “It reacted in another way first.” The product is the lowest that a separate search with the potential found, relaxed by DFT.", "values": [{"quantity": "barrier", "definition": "No path was found.", "eV": null}, {"quantity": "reaction energy", "definition": "The energy of the products apart less that of the surface before the step. It's negative where the step releases energy.", "eV": {"r²SCAN+rVV10": 4.06, "rev-vdW-DF2": 3.55, "RPBE": 2.58}, "agreement": "The slab's 2 methods with dispersion agree on the sign, and span 0.51 eV, or 13% of r²SCAN+rVV10's value. RPBE, without dispersion, has the same sign as r²SCAN+rVV10.", "zero_point_term_to_add_eV": {"r²SCAN+rVV10": 0.03}}], "states": {"about": "All of these are r²SCAN+rVV10's, unless a key names another method. An atom's number is its place in the cell, and a bonded neighbour is any atom within about 1.3 times the sum of the covalent radii, which at a saddle can be a mere contact. Energies count from the surface before the step, with any arriving gas far away. Stiff vibrations are the harmonic ones above 1300 cm⁻¹, of the atoms around the reacting bonds alone. Where a molecule has no bound empty level, its LUMO is a state of its box. A d band's centre is taken from 10 eV below the Fermi level to 5 eV above. The dipole is the whole cell's, and is positive where its positive end is on top.", "in_order": [{"state": "the surface before the step", "is": "a minimum", "energy_eV": 0.0, "lengths_Å": {"Si65–Cl69": 4.52, "Si65–W50": 2.55, "Si65–W51": 2.56, "Si65–W55": 2.48, "Cl69–W52": 2.57, "Cl69–W53": 2.58, "Cl69–W56": 2.48, "H66–W50": 1.83, "H68–W51": 1.83}, "stiff_vibrations_per_cm": [1589, 1594, 2203], "bonded_neighbours_Å": {"W50": "H66 1.83, Si65 2.55, 10 W at 2.69 to 3.24", "W51": "H68 1.83, Si65 2.56, 10 W at 2.69 to 3.20", "W52": "Cl69 2.57, 10 W at 2.69 to 3.20", "W53": "Cl69 2.58, 10 W at 2.68 to 3.20", "W55": "Si65 2.48, 10 W at 2.68 to 3.24", "W56": "Cl69 2.48, 10 W at 2.67 to 3.20", "Si65": "H67 1.48, H66 1.71, H68 1.77, W55 2.48, W50 2.55, W51 2.56", "H66": "Si65 1.71, W50 1.83", "H68": "Si65 1.77, W51 1.83", "Cl69": "W56 2.48, W52 2.57, W53 2.58"}, "bader_charges_e": {"W50": 0.17, "W51": 0.26, "W52": 0.12, "W53": 0.09, "W55": 0.01, "W56": 0.16, "Si65": 1.19, "H66": -0.59, "H68": -0.53, "Cl69": -0.63}, "work_function_eV": 4.7, "d_band_centres_from_the_fermi_level_eV": {"W50": -0.48, "W51": -0.46, "W52": -0.34, "W53": -0.34, "W55": -0.35, "W56": -0.32}, "dipole_e_Å": 0.23}, {"state": "the surface after the step", "is": "a minimum", "bonded_neighbours_Å": {"W50": "10 W at 2.68 to 3.16", "W51": "10 W at 2.68 to 3.16", "W52": "10 W at 2.68 to 3.16", "W53": "10 W at 2.68 to 3.16", "W55": "10 W at 2.68 to 3.16", "W56": "10 W at 2.68 to 3.16"}, "bader_charges_e": {"W50": -0.06, "W51": -0.06, "W52": -0.06, "W53": -0.06, "W55": -0.06, "W56": -0.06}, "work_function_eV": 4.99, "dipole_e_Å": 0.06}, {"state": "the leaving gas", "is": "a molecule of SiH₃Cl", "lengths_Å": {"Si65–Cl69": 2.05}, "stiff_vibrations_per_cm": [2245, 2256, 2257], "bonded_neighbours_Å": {"Si65": "H67 1.48, H66 1.48, H68 1.48, Cl69 2.05", "H66": "Si65 1.48", "H68": "Si65 1.48", "Cl69": "Si65 2.05"}, "bader_charges_e": {"Si65": 2.84, "H66": -0.68, "H68": -0.68, "Cl69": -0.79}, "homo_lumo_gap_eV": {"r²SCAN+rVV10": 7.31}}]}, "structures": {"about": "Positions in Å of the reacting groups and the atoms that hold them, with the vacuum along +z. The slab is periodic in its plane, so two bonded atoms may be printed a cell apart. The minima and saddles are r²SCAN+rVV10's.", "the surface before the step": "W50 6.37 -2.61 12.68; W51 5.42 0.02 12.71; W52 4.53 2.60 12.69; W53 6.37 5.21 12.68; W55 8.25 0.03 12.65; W56 7.36 2.56 12.67; Si65 6.94 -0.95 14.52; H66 6.34 -2.55 14.51; H67 7.06 -0.94 16.00; H68 5.41 -0.06 14.53; Cl69 6.04 3.48 14.57", "the surface after the step": "W50 2.74 7.74 12.64; W51 1.83 10.32 12.64; W52 0.91 12.91 12.64; W53 6.39 5.16 12.64; W55 4.56 10.33 12.64; W56 3.65 12.91 12.64"}, "run_times": ["search for the lowest product with the learned potential PET-MAD and D3(BJ), 2 runs (69 atoms): 90 to 252 s each on 16 vCPUs (AMD EPYC).", "first guesses at the step's saddles with the learned potential PET-MAD and D3(BJ), 3 runs (69 atoms): 167 to 256 s each on 16 vCPUs (AMD EPYC, Intel Xeon).", "relaxations with a learned potential, and not DFT, 2 runs (64 to 69 atoms): 4 to 41 s each on one shared H100.", "checks of the proposed structures with the learned potential PET-MAD and D3(BJ), 2 runs (69 atoms): 14 to 36 s each on 8 vCPUs (AMD EPYC, Intel Xeon).", "r²SCAN+rVV10 relaxation in our DFT code, with the learned potential PET-MAD choosing the steps, 8 runs (64 to 69 atoms): 97 to 348 s each on 16 vCPUs (AMD EPYC, Intel Xeon).", "r²SCAN+rVV10 single point in our DFT code, with a search for lower electronic states, 8 runs (64 to 69 atoms): 381 to 1,806 s each on 16 vCPUs (AMD EPYC, AMD EPYC 9755, Intel Xeon).", "r²SCAN+rVV10 relaxation of a molecule in our DFT code, with the learned potential PET-MAD choosing the steps, 2 runs (5 atoms): 15 to 23 s each on 8 vCPUs (AMD EPYC).", "r²SCAN+rVV10 single point of a molecule in our DFT code, with a search for lower electronic states, 2 runs (5 atoms): 16 to 29 s each on 8 vCPUs (AMD EPYC, AMD EPYC 9755).", "search for the step's paths with the learned potential PET-MAD and D3(BJ), 2 runs (69 atoms): 2,793 to 3,396 s each on 16 vCPUs (AMD EPYC).", "searches for saddles and their ends with a learned potential, and not DFT, 2 runs (69 atoms): 191 to 221 s each on one shared H100.", "r²SCAN+rVV10 search for saddles and their ends in our DFT code, with the learned potential PET-MAD choosing the steps, 2 runs (69 atoms): 5,883 to 6,994 s each on 16 vCPUs (AMD EPYC).", "rev-vdW-DF2 single point of a molecule in our DFT code, with a search for lower electronic states (5 atoms): 23 s on 8 vCPUs (AMD EPYC 9755).", "RPBE single point of a molecule in our DFT code, with a search for lower electronic states (5 atoms): 11 s on 8 vCPUs (AMD EPYC 9755).", "rev-vdW-DF2 single point in our DFT code, with a search for lower electronic states, 2 runs (64 to 69 atoms): 271 to 775 s each on 16 vCPUs (AMD EPYC, Intel Xeon).", "RPBE single point in our DFT code, with a search for lower electronic states, 2 runs (64 to 69 atoms): 895 to 1,742 s each on 16 vCPUs (Intel Xeon).", "r²SCAN+rVV10 force constants by finite differences in our DFT code, 2 runs (64 to 69 atoms): 842 to 1,512 s each on 16 vCPUs (AMD EPYC).", "r²SCAN+rVV10 force constants by finite differences in our DFT code (5 atoms): 126 s on 8 vCPUs (AMD EPYC 9755)."]}